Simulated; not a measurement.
{"formula": "Bi2S6O21", "space_group": "P-1", "property": "point defect", "of": {"defect": "F on O's site", "site": ["O", "2i", 0.2609, 0.7162, 0.442]}, "method": {"name": "HSE06 supercell at one k-point, with the atoms relaxed from where r²SCAN left them after a search in PBEsol, and corrected for its size, with r²SCAN's changes of energy in a larger supercell of 232 atoms", "program": "VASP 6.6.1, with our DFT code for the band gap and the permittivities, and pydefect 0.10.1 for the correction", "known_error": "Twenty donors' levels were 0.13 eV from measured ones on average, but the eight deeper than 0.1 eV were 0.3 off and the worst 1.2; it binds localised holes less deeply than our study in r²SCAN, by up to 2 eV in the widest gaps; those tests had no larger supercell and no relaxation in the hybrid."}, "notes": ["Only the nearest neighbours are listed, so longer bonds may be left out. An element's sites are numbered in the order in which the structure lists them.", "In such a compound of Bi, HSE06's gap may be too wide as well as too narrow, and the levels' depths err with it.", "The remaining notes are on the crystal's structure and ground state.", "With spin–orbit coupling a gap in r²SCAN is usually too narrow, so it needn't be nearer the real one than the gap without."], "caution": "Some of these results are doubtful; see the notes after them.", "structure": {"cell": {"a": 6.623, "b": 10.239, "c": 11.66, "alpha": 90.78, "beta": 96.42, "gamma": 94.46}, "sites": [["Bi", "2i", 0.0821, 0.0927, 0.2639], ["Bi", "2i", 0.3326, 0.4138, 0.7196], ["S", "2i", 0.0812, 0.8112, 0.4512], ["S", "2i", 0.1413, 0.445, 0.2375], ["S", "2i", 0.172, 0.1672, 0.9297], ["S", "2i", 0.2023, 0.6686, 0.9063], ["S", "2i", 0.4268, 0.0694, 0.7733], ["S", "2i", 0.4586, 0.7022, 0.5398], ["O", "2i", 0.0028, 0.9106, 0.1304], ["O", "2i", 0.0054, 0.5087, 0.6904], ["O", "2i", 0.0236, 0.422, 0.1108], ["O", "2i", 0.0314, 0.8035, 0.569], ["O", "2i", 0.0747, 0.2476, 0.6344], ["O", "2i", 0.16, 0.9409, 0.42], ["O", "2i", 0.1761, 0.7761, 0.8259], ["O", "2i", 0.1834, 0.1666, 0.0529], ["O", "2i", 0.206, 0.2969, 0.8826], ["O", "2i", 0.2148, 0.3203, 0.2734], ["O", "2i", 0.2256, 0.703, 0.0254], ["O", "2i", 0.2433, 0.0081, 0.707], ["O", "2i", 0.2609, 0.7162, 0.442], ["O", "2i", 0.306, 0.5423, 0.2217], ["O", "2i", 0.3455, 0.5789, 0.8708], ["O", "2i", 0.3702, 0.0881, 0.9049], ["O", "2i", 0.3736, 0.6258, 0.6294], ["O", "2i", 0.4087, 0.0141, 0.2096], ["O", "2i", 0.4178, 0.3733, 0.5282], ["O", "2i", 0.4577, 0.1683, 0.426], ["O", "2i", 0.4846, 0.1992, 0.7338]], "relaxed_in": "r²SCAN", "starting_structure": "a calculated one from the Materials Project"}, "values": {"host_band_gap_eV": 6.0, "stable_charges": [1, -1], "transition_levels": [{"charges": "+1/-1", "above_valence_band_eV": 3.05, "below_conduction_band_eV": 2.95}]}, "ground_state": {"method": "r²SCAN", "program": "our DFT code", "energy_above_hull_meV_per_atom": 0, "magnetic_order": "none"}, "notes_on_the_results": {"notes": ["Charges from +1 to −1 were calculated, in a supercell of 116 atoms whose images lie 11.8 Å apart. There, at one mean-value k-point, away from Γ, VASP relaxed 33 defect structures with PBEsol, and then, with r²SCAN, the best at each charge that the defect held. A relaxation stops, often at its first step in the second functional, once it is predicted to gain under 4 meV more in the first or 8 meV in the second, and that gain is counted. One that runs out of steps may have up to 50 meV left. The size correction (after Kumagai and Oba) uses a static permittivity of 9.9 to 17.2 by axis. Each of three sites of O had its own search through the charges. The numbers here are for the site O13, on which the defect costs least in r²SCAN, to within 0.05 eV, at a charge of 0. Of the 21 sites that O has, only three were calculated.", "VASP then relaxed the perfect cell and four of the defect's structures in HSE06, on the same lattice. The perfect cell's atoms moved by up to 0.05 Å, which gained 0.42 eV, and the defect's structures were given the same moves beforehand. The valence-band top is the perfect cell's highest level, moved by r²SCAN's step from its k-point to the true top. The gap of 6.00 eV is HSE06's by our DFT code on r²SCAN's structure, plus the 0.05 eV by which relaxing widened it at the cell's k-point. These values leave out spin–orbit coupling, which narrows the ground state's gap by 1.14 eV.", "With r²SCAN, VASP also relaxed the states that are stable or nearly so in a larger supercell, of 232 atoms whose images lie 15.4 Å apart, and corrected them likewise. That changed their energies by −0.01 eV at +1, −0.02 eV at 0 and +0.04 eV at −1. HSE06 wasn't run in that cell, and its energies at those charges are given the same changes.", "As the Fermi level rises through the gap, the defect's charge goes from +1 to −1. (+1/−1) lies 3.05 eV above the valence-band top and 2.95 eV below the conduction-band bottom. It takes more than one electron at once (negative U), and there the charge 0 lies 0.32 eV higher.", "Counting from the valence-band top, the study from r²SCAN's energies, in HSE06's gap of 5.95 eV on r²SCAN's structure, has (+1/0) unsettled at 2.65 eV; (0/−1) at 3.33 eV. That study's energy at a charge of 0 isn't plain r²SCAN's, whose self-interaction tends to spread a carrier. The trapped hole's energy is taken from its orbital, as calculated in the same structure without that carrier.", "At a charge of +1, it has 1 S at 1.54 Å, where O had 2 S at 1.59 to 1.63 Å (of which 1 S is now 2.88 Å away), and one S atom has moved 1.2 Å away from the defect's site. At a charge of −1, it has 1 S at 1.54 Å, where O had 2 S at 1.59 to 1.63 Å (of which 1 S is now 3.05 Å away), and lies 0.5 Å off the site, and one S atom has moved 1.1 Å away from the defect's site.", "The defect's own relaxation in HSE06 gained 0.07 eV at +1, 0.02 eV at 0 and 0.02 eV at −1. With self-interaction taken out, the study in r²SCAN traps a hole 3.33 eV from the valence-band top, at a charge of 0. Methods can differ by half an eV or more on such a carrier, even on one structure.", "The following capture's numbers are only for information, and aren't settled, since one of its two states isn't counted as stable. At a charge of 0 the defect can capture an electron from the conduction-band bottom, which frees 3.27 eV. The atoms then move, by 5.3 amu^½ Å in mass-weighted distance, and give 2.27 eV to phonons, so the emission peaks at 1.00 eV. Of that relaxation, 0.47 eV is the correction for the cell's size, mostly for the ions' polarisation beyond it. The motion and its forces are only those within the cell. By the forces that set off that motion, the phonons' mean energy is 87 meV, and so the Huang–Rhys factor is 26. That makes the band 1.05 eV wide at half its height in the cold, and 1.08 eV at 300 K. The two states' parabolas cross 0.11 eV up, which is the classical barrier to capture without light. Any error in HSE06's gap passes into these energies. This capture is at the level (0/−1), 2.73 eV above the valence-band top and 3.27 eV below the conduction-band bottom. That isn't among the levels above, since the state at a charge of 0 misses being stable by 0.32 eV where it comes nearest. In that state, with one unpaired electron and 96% of the atoms' spin on one S and three O, it has 1 S at 1.55 Å, where O had 2 S at 1.59 to 1.63 Å (of which 1 S is now 2.80 Å away), and lies 0.4 Å off the site, and one S atom has moved 0.9 Å away from the defect's site.", "The levels on the other sites are only for information, and are from r²SCAN's energies in the first supercell, counted from HSE06's valence-band top. On O11 it costs 0.09 eV less in mid-gap, and has (+1/−1) at 2.82 eV. On O21 it costs 0.45 eV more in mid-gap, and has (+1/−1) at 3.09 eV.", "The remaining notes are on the crystal's structure and ground state.", "The ground state's band edges weren't searched for again with spin–orbit coupling, so its gap with that may be too wide.", "Without spin–orbit coupling, a wide gap in r²SCAN of an oxide of Bi is typically within about 10% of the measured edge of absorption."]}, "run_times": {"this_property": ["Our DFT code, r²SCAN single point, 2 runs (58 atoms): 15 s (16 k-points) and 37 s (60 k-points) on 16 vCPUs (AMD EPYC).", "Our DFT code, HSE06 single point with band energies (58 atoms, 8 k-points, bands at 4 k-points): 5.1 min on 32 vCPUs (AMD EPYC).", "Our DFT code, r²SCAN single point with band energies (58 atoms, 30 k-points, bands at 4 k-points): 27 s on 16 vCPUs (AMD EPYC).", "Our DFT code, r²SCAN DFPT Γ-point phonons, permittivity and Born charges with their ground state (58 atoms, 16 k-points, further k-points of its own for the field's response): 5.3 min on 16 vCPUs (AMD EPYC).", "pydefect, finite-size charge corrections, 53 runs: 2 to 5 s each on 4 vCPUs, summing to 2.8 min.", "Its runs, timed or not, include those on the perfect crystal, and the semilocal search for the defect's structures."]}}